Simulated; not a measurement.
{"series": "Guests making the same hops into vacancies of amorphous Cu₅₀Ta₅₀, in which only the guest changes", "guest": "Re", "host": "amorphous Cu₅₀Ta₅₀", "what": "One Re atom on a site of Cu or Ta, hopping into a vacancy of that site's element beside it. A real glass needn't diffuse by vacancies, which can close up, above all when it's warm.", "method": "Plane-wave PAW DFT in our DFT code, in neutral cells at the host's own lattice, with a Gaussian smearing of 0.1 eV and no vibrational terms. r²SCAN relaxed the atoms to about 0.025 eV/Å, and ran climbing-image elastic bands to 0.06, at the one k-point (¼, ¼, ¼) and without the program's default test that a top has only one unstable direction. Its energies are single points with a search for lower electronic states, on a shifted 2×2×2 mesh, with a smooth cutoff centred on 510 eV, and are extrapolated to no smearing. PBEsol and RPBE have the same structures, scaled to the host's volume in that functional, with no relaxation or search of their own, so a very low barrier can come out negative. They start from r²SCAN's state, or for a foreign guest from V to Ni afresh, with a moment on it.", "search": "The learned potential PET-MAD-S 1.6 tried 24 random vacancies, each with up to three of its nearest like atoms. 12 stayed open at both ends of a hop with a barrier, and each took its easiest such hop. r²SCAN ran 10 of them for the host's own atom, and these are among those that it confirmed. So they aren't a fair sample of all its sites, and probably favour that atom over a guest. A guest starts from that atom's band. The potential also relaxed three bowed paths for it, and r²SCAN ran the lowest that went another way, if that was about as low. Other neighbours' hops, and the vacancy's way back round the guest, weren't tried.", "definitions": "The substitution energy is that of exchanging a host atom for the guest, with both elements as reservoirs. It and the binding count from any lower state to which the host relaxed once its atom was put back (host_settled_by_eV). A vacancy's formation energy is against its own element too. The binding is positive where the guest makes the vacancy cheaper to form. The barrier is the path's top over its start. The activation over the host's own atom is the guest's barrier, less that atom's on the same hop and less the binding. An element's reference is its crystal, relaxed in each functional: hexagonal close-packed Re; face-centred cubic Cu; body-centred cubic Ta. A rate is (kT/h) exp(−barrier/kT), with that prefactor assumed, for a guest that is already at the start. It ignores the hop back, and so is no rate of diffusion. Neighbours lie within 0.45 Å of the sum of the two covalent radii. Charges and volumes are Bader's, and are null where the program warned of unstable basins at or beside the guest, and for Be, whose charges proved erratic. Moments are Hirshfeld's, and in a host that is otherwise no magnet a small one on the cell alone may be an artefact. atoms_near lists those within 3.6 Å of the guest, by their x, y and z from it in Å. band is at the one k-point, and gives each image's distance of the guest from its start in Å, and its energy in eV. Of the other bands, an unfinished one was usually stopped as too high, so its top is no saddle, and one to no well ends under 0.05 eV below its top. band's_warnings are the program's own codes. estimated_change_at_a_relaxed_volume_eV comes from the pressures and the bulk modulus, and isn't included in any value.", "lab_check": "This missed its check. In 14 cases in glasses of metals alone, changes between guests in the main method's mean activation over the host's own atom were set against those in measured activation energies of diffusion (Hahn et al., 1987; Dörner and Mehrer, 1991; Sharma et al., 1994; Faupel et al., 2003). They were off by a mean of 0.28 eV, or 99% of their measured size, and 3 of the 6 over 0.3 eV had the right sign. No barrier, binding, substitution energy or vacancy's energy was checked by itself.", "known_errors": "Sites differ, and one guest's barriers in one host scatter by a median 60% of their mean. A missed path leaves a barrier too high. Twice as many bowed paths from another seed moved 48 barriers by a mean of 0.000 eV (0.0% of their mean size). Going from the one k-point to the mesh moved 1309 barriers of voids and vacancies by a mean of 0.05 eV (5% of their mean size), and a 3×3×3 mesh then moved 16 voids' barriers by a mean of 0.02 eV (1% of their mean size). VASP's r²SCAN, on the same structures, differed from 23 barriers by a mean of 0.005 eV (0.5% of their mean size). The test of a top's order left 13 voids' barriers unchanged, 12 of them in metallic glasses. Three more, in trial cells of nitrides, gave no comparison, as the repeat found a lower start. No larger cell was tried.", "the_host": {"cells": "3 periodic cells with no surface, chosen from four or five for a low energy and no strong Bragg peak, though so small a cell can be partly ordered or demixed. Learned potentials quenched them from the melt (NEP89, under 1 GPa, at about 2 K/ps; PET-MAD-S 1.6 at about 50 K/ps). The learned PET-MAD-S 1.6 annealed each briefly and kept whichever of 550 or more local disturbances, swaps of unlike atoms among them, lowered it, and r²SCAN relaxed it to about zero stress. Such a glass can still settle further, and a deposited film can be more porous, less pure or crystalline.", "atoms_in_a_cell": {"Cu": 50, "Ta": 50}, "in_r²SCAN_without_spin": {"density_g_cm3": 13.54, "one_cell's_rough_bulk_modulus_GPa": 190, "states_at_the_Fermi_level_per_eV_and_atom": 0.66}}, "over_the_hops": {"on_Cu_sites": {"substitution_energy_eV": {"count": 2, "mean": {"r²SCAN": -0.13, "PBEsol": -0.01, "RPBE": -0.12}, "r²SCAN's_range": [-0.25, -0.01], "r²SCAN's_standard_error": 0.12, "methods'_agreement_beyond_0.05_eV": {"on_each_member's_sign": {"agree": 1, "disagree": 0, "too_close_to_tell": 1}, "on_each_pair's_order": {"agree": 1, "disagree": 0}}}, "binding_to_the_vacancy_eV": {"count": 2, "mean": {"r²SCAN": 0.05, "PBEsol": 0.04, "RPBE": 0.02}, "r²SCAN's_range": [-0.02, 0.11], "r²SCAN's_standard_error": 0.07, "methods'_agreement_beyond_0.05_eV": {"on_each_member's_sign": {"agree": 1, "disagree": 0, "too_close_to_tell": 1}, "on_each_pair's_order": {"agree": 1, "disagree": 0}}}, "barrier_eV": {"count": 2, "mean": {"r²SCAN": 0.82, "PBEsol": 0.74, "RPBE": 0.69}, "r²SCAN's_range": [0.07, 1.56], "r²SCAN's_standard_error": 0.75, "methods'_agreement_beyond_0.05_eV": {"on_each_member's_sign": {"agree": 1, "disagree": 0, "too_close_to_tell": 1}, "on_each_pair's_order": {"agree": 1, "disagree": 0}}}, "activation_over_the_host's_own_atom_eV": {"count": 2, "mean": {"r²SCAN": 0.0, "PBEsol": -0.03, "RPBE": 0.08}, "r²SCAN's_range": [-0.45, 0.45], "r²SCAN's_standard_error": 0.45, "methods'_agreement_beyond_0.05_eV": {"on_each_member's_sign": {"agree": 2, "disagree": 0}, "on_each_pair's_order": {"agree": 1, "disagree": 0}}}}, "on_Ta_sites": {"substitution_energy_eV": {"count": 2, "mean": {"r²SCAN": -0.2, "PBEsol": -0.11, "RPBE": -0.11}, "r²SCAN's_range": [-0.22, -0.18], "r²SCAN's_standard_error": 0.02, "methods'_agreement_beyond_0.05_eV": {"on_each_member's_sign": {"agree": 2, "disagree": 0}, "on_each_pair's_order": {"agree": 0, "disagree": 0, "too_close_to_tell": 1}}}, "binding_to_the_vacancy_eV": {"count": 1, "mean": {"r²SCAN": -0.56, "PBEsol": -0.57, "RPBE": -0.53}, "methods'_agreement_beyond_0.05_eV": {"on_each_member's_sign": {"agree": 1, "disagree": 0}}}, "barrier_eV": {"count": 1, "mean": {"r²SCAN": 1.61, "PBEsol": 1.5, "RPBE": 1.48}, "methods'_agreement_beyond_0.05_eV": {"on_each_member's_sign": {"agree": 1, "disagree": 0}}}, "activation_over_the_host's_own_atom_eV": {"count": 1, "mean": {"r²SCAN": 1.54, "PBEsol": 1.49, "RPBE": 1.4}, "methods'_agreement_beyond_0.05_eV": {"on_each_member's_sign": {"agree": 1, "disagree": 0}}}}}, "hops": [{"hop": 1, "cell": 1, "between_sites_of": "Cu", "barrier_eV": {"r²SCAN": 0.07, "PBEsol": 0.03, "RPBE": 0.01}, "end_over_start_eV": {"r²SCAN": -0.49, "PBEsol": -0.51, "RPBE": -0.61}, "substitution_energy_eV": {"r²SCAN": -0.25, "PBEsol": -0.12, "RPBE": -0.23}, "binding_to_the_vacancy_eV": {"r²SCAN": 0.11, "PBEsol": 0.12, "RPBE": 0.08}, "activation_over_the_host's_own_atom_eV": {"r²SCAN": -0.45, "PBEsol": -0.45, "RPBE": -0.3}, "barrier_of_the_host's_own_atom_eV": {"r²SCAN": 0.41, "PBEsol": 0.36, "RPBE": 0.22}, "vacancy's_formation_energy_with_no_guest_eV": {"r²SCAN": 1.81, "PBEsol": 1.83, "RPBE": 1.63}, "log10_of_the_hop's_rate_per_s": {"100 °C": {"r²SCAN": 12.0, "PBEsol": 12.5, "RPBE": 12.8, "spread": 0.8}, "400 °C": {"r²SCAN": 12.7, "PBEsol": 12.9, "RPBE": 13.1, "spread": 0.4}}, "in_r²SCAN": {"with_no_vacancy": {"distance_from_the_site_Å": 0.1, "neighbours": {"Cu": {"count": 5, "shortest_Å": 2.55, "mean_Å": 2.65}, "Ta": {"count": 8, "shortest_Å": 2.62, "mean_Å": 2.91}}, "charge_e": null, "moment_μB": 0.0}, "at_the_start": {"neighbours": {"Cu": {"count": 4, "shortest_Å": 2.61, "mean_Å": 2.75}, "Ta": {"count": 8, "shortest_Å": 2.59, "mean_Å": 2.85}}, "charge_e": null, "moment_μB": 0.0, "atoms_near": "Ta 1.36 -1.91 -1.10; Cu -1.48 1.04 -1.88; Ta -0.99 0.54 2.41; Ta 2.21 0.58 1.38; Cu -1.56 2.17 0.22; Cu 0.67 0.35 -2.59; Ta 0.89 2.46 -0.97; Ta 0.89 -1.92 2.02; Ta -2.88 -0.25 0.61; Ta -1.56 -1.74 -1.83; Cu 0.49 2.51 1.58; Ta 3.03 0.34 -1.17"}, "at_the_top": {"neighbours": {"Cu": {"count": 3, "shortest_Å": 2.66, "mean_Å": 2.79}, "Ta": {"count": 9, "shortest_Å": 2.54, "mean_Å": 2.97}}, "charge_e": -1.19, "volume_Å³": 21.8, "moment_μB": 0.0, "atoms_near": "Ta 1.69 -1.49 -1.17; Cu -1.32 1.41 -1.83; Ta -1.40 -1.34 -1.87; Ta -0.84 1.04 2.40; Ta 1.14 -1.41 2.08; Cu 0.81 0.72 -2.56; Ta -2.82 0.30 0.62; Cu -1.36 2.58 0.21; Ta 2.35 1.10 1.36; Ta 1.05 2.84 -0.98; Ta -0.03 -3.43 -0.04; Cu 0.65 3.03 1.58; Ta 3.20 0.81 -1.18"}, "moving_most_across_the_top": "the guest", "at_the_end": {"neighbours": {"Cu": {"count": 1, "shortest_Å": 2.88, "mean_Å": 2.88}, "Ta": {"count": 10, "shortest_Å": 2.64, "mean_Å": 2.91}}, "charge_e": -1.49, "volume_Å³": 22.7, "moment_μB": 0.0}, "jump_Å": 1.74, "neighbours_left_behind": 5, "other_atoms_that_moved_over_1_Å": [], "band": [[0.0, 0.0], [0.1, 0.02], [0.5, 0.08], [1.0, -0.08], [1.4, -0.36], [1.6, -0.47], [1.7, -0.48]], "moved_with_spin": false, "rise_in_the_cell's_pressure_from_start_to_top_GPa": -0.08, "estimated_change_at_a_relaxed_volume_eV": {"barrier": 0.0}}}, {"hop": 2, "cell": 1, "between_sites_of": "Ta", "barrier_eV": {"r²SCAN": 1.61, "PBEsol": 1.5, "RPBE": 1.48}, "end_over_start_eV": {"r²SCAN": 0.41, "PBEsol": 0.4, "RPBE": 0.38}, "substitution_energy_eV": {"r²SCAN": -0.22, "PBEsol": -0.14, "RPBE": -0.12}, "binding_to_the_vacancy_eV": {"r²SCAN": -0.56, "PBEsol": -0.57, "RPBE": -0.53}, "activation_over_the_host's_own_atom_eV": {"r²SCAN": 1.54, "PBEsol": 1.49, "RPBE": 1.4}, "barrier_of_the_host's_own_atom_eV": {"r²SCAN": 0.62, "PBEsol": 0.58, "RPBE": 0.61}, "vacancy's_formation_energy_with_no_guest_eV": {"r²SCAN": 2.24, "PBEsol": 2.27, "RPBE": 2.0}, "log10_of_the_hop's_rate_per_s": {"100 °C": {"r²SCAN": -8.9, "PBEsol": -7.4, "RPBE": -7.1, "spread": 1.8}, "400 °C": {"r²SCAN": 1.1, "PBEsol": 1.9, "RPBE": 2.1, "spread": 1.0}}, "in_r²SCAN": {"with_no_vacancy": {"distance_from_the_site_Å": 0.1, "neighbours": {"Cu": {"count": 4, "shortest_Å": 2.64, "mean_Å": 2.71}, "Ta": {"count": 10, "shortest_Å": 2.51, "mean_Å": 2.99}}, "charge_e": -1.0, "volume_Å³": 19.9, "moment_μB": 0.0}, "at_the_start": {"neighbours": {"Cu": {"count": 4, "shortest_Å": 2.69, "mean_Å": 2.7}, "Ta": {"count": 9, "shortest_Å": 2.6, "mean_Å": 3.04}}, "charge_e": -0.78, "volume_Å³": 21.5, "moment_μB": 0.0, "atoms_near": "Ta 1.37 2.20 0.14; Cu -0.96 -0.88 2.35; Cu 0.91 -2.15 1.34; Cu 0.03 1.48 -2.26; Cu -0.05 -0.87 -2.59; Ta -2.79 0.32 0.75; Ta -2.32 0.23 -1.78; Ta -1.34 2.70 -0.22; Ta -0.70 1.83 2.30; Ta 1.54 0.08 2.63; Ta 1.83 -2.22 -1.06; Ta 2.51 0.48 -2.14; Ta 3.43 -0.06 0.54"}, "at_the_top": {"neighbours": {"Cu": {"count": 4, "shortest_Å": 2.6, "mean_Å": 2.76}, "Ta": {"count": 5, "shortest_Å": 2.66, "mean_Å": 2.96}}, "charge_e": -0.48, "volume_Å³": 22.1, "moment_μB": 0.0, "atoms_near": "Cu 0.71 0.11 -2.49; Cu -0.11 0.13 2.64; Ta -2.07 1.35 1.00; Ta -1.64 1.34 -1.64; Cu 1.78 -1.11 1.67; Ta 2.60 -1.03 -0.77; Cu 0.86 2.35 -1.90; Ta 0.63 -3.15 0.15; Cu -0.30 -2.28 2.41; Ta -3.14 -0.92 -0.67; Cu -1.43 -2.72 -1.31; Cu -2.33 -0.85 2.30"}, "moving_most_across_the_top": "the guest", "at_the_end": {"neighbours": {"Cu": {"count": 7, "shortest_Å": 2.58, "mean_Å": 2.93}, "Ta": {"count": 7, "shortest_Å": 2.64, "mean_Å": 2.94}}, "charge_e": -0.72, "volume_Å³": 21.2, "moment_μB": 0.0}, "jump_Å": 2.32, "neighbours_left_behind": 7, "other_atoms_that_moved_over_1_Å": [], "band": [[0.0, 0.0], [0.2, 0.17], [0.7, 0.81], [1.4, 1.62], [1.8, 1.17], [2.2, 0.5], [2.3, 0.39]], "moved_with_spin": false, "rise_in_the_cell's_pressure_from_start_to_top_GPa": -0.13, "estimated_change_at_a_relaxed_volume_eV": {"barrier": -0.01}}}, {"hop": 3, "cell": 2, "between_sites_of": "Ta", "no_barrier": "Beside this guest, a host atom (Cu) moved into the vacancy, so the guest doesn't make this hop.", "no_binding": "The vacancy didn't stay open beside this guest.", "substitution_energy_eV": {"r²SCAN": -0.18, "PBEsol": -0.08, "RPBE": -0.09}, "barrier_of_the_host's_own_atom_eV": {"r²SCAN": 0.22, "PBEsol": 0.18, "RPBE": 0.2}, "vacancy's_formation_energy_with_no_guest_eV": {"r²SCAN": 2.41, "PBEsol": 2.34, "RPBE": 2.19}, "in_r²SCAN": {"with_no_vacancy": {"distance_from_the_site_Å": 0.2, "neighbours": {"Cu": {"count": 6, "shortest_Å": 2.54, "mean_Å": 2.74}, "Ta": {"count": 7, "shortest_Å": 2.65, "mean_Å": 2.92}}, "charge_e": -0.99, "volume_Å³": 19.8, "moment_μB": 0.0}, "at_the_start": {"neighbours": {"Cu": {"count": 7, "shortest_Å": 2.52, "mean_Å": 2.74}, "Ta": {"count": 6, "shortest_Å": 2.6, "mean_Å": 2.91}}, "charge_e": -0.91, "volume_Å³": 19.6, "moment_μB": 0.0, "atoms_near": "Cu 1.96 1.04 -1.18; Cu 0.20 -1.23 2.24; Ta 0.32 -1.17 -2.30; Cu 0.07 1.24 2.29; Ta -0.85 -2.49 0.05; Cu -2.05 1.79 0.12; Cu -2.13 -0.10 1.78; Ta -0.33 1.64 -2.22; Ta -2.40 -0.38 -1.36; Cu 2.49 -0.78 1.21; Ta 0.34 3.03 0.24; Cu 2.35 1.66 1.25"}}}, {"hop": 4, "cell": 3, "between_sites_of": "Cu", "barrier_eV": {"r²SCAN": 1.56, "PBEsol": 1.45, "RPBE": 1.38}, "end_over_start_eV": {"r²SCAN": 0.27, "PBEsol": 0.29, "RPBE": 0.18}, "substitution_energy_eV": {"r²SCAN": -0.01, "PBEsol": 0.1, "RPBE": -0.01}, "binding_to_the_vacancy_eV": {"r²SCAN": -0.02, "PBEsol": -0.03, "RPBE": -0.04}, "activation_over_the_host's_own_atom_eV": {"r²SCAN": 0.45, "PBEsol": 0.38, "RPBE": 0.45}, "barrier_of_the_host's_own_atom_eV": {"r²SCAN": 1.14, "PBEsol": 1.1, "RPBE": 0.97}, "vacancy's_formation_energy_with_no_guest_eV": {"r²SCAN": 0.45, "PBEsol": 0.48, "RPBE": 0.47}, "log10_of_the_hop's_rate_per_s": {"100 °C": {"r²SCAN": -8.2, "PBEsol": -6.7, "RPBE": -5.8, "spread": 2.4}, "400 °C": {"r²SCAN": 1.4, "PBEsol": 2.3, "RPBE": 2.8, "spread": 1.4}}, "in_r²SCAN": {"with_no_vacancy": {"distance_from_the_site_Å": 0.1, "neighbours": {"Cu": {"count": 6, "shortest_Å": 2.51, "mean_Å": 2.67}, "Ta": {"count": 6, "shortest_Å": 2.56, "mean_Å": 2.75}}, "charge_e": -0.99, "volume_Å³": 18.2, "moment_μB": 0.0}, "at_the_start": {"neighbours": {"Cu": {"count": 5, "shortest_Å": 2.48, "mean_Å": 2.65}, "Ta": {"count": 6, "shortest_Å": 2.55, "mean_Å": 2.72}}, "charge_e": -1.09, "volume_Å³": 18.8, "moment_μB": 0.0, "atoms_near": "Cu -0.83 0.52 -2.28; Ta -1.19 0.06 2.26; Ta 1.34 -1.06 -1.92; Ta 1.60 -1.39 1.46; Cu 1.40 2.04 -0.75; Cu 1.27 1.49 1.71; Ta -1.09 2.40 0.02; Ta -2.62 -0.20 -0.45; Cu -1.16 -2.24 0.99; Cu -1.06 -2.25 -1.42; Ta 3.29 0.30 0.01"}, "at_the_top": {"neighbours": {"Cu": {"count": 3, "shortest_Å": 2.51, "mean_Å": 2.57}, "Ta": {"count": 8, "shortest_Å": 2.42, "mean_Å": 2.99}}, "charge_e": -0.87, "volume_Å³": 20.5, "moment_μB": 0.0, "atoms_near": "Ta 1.20 0.86 -1.92; Ta 1.11 -0.06 2.22; Cu -1.94 -1.14 -1.11; Cu -1.80 -1.12 1.42; Cu -1.11 1.86 -1.54; Ta 2.50 -1.19 -0.20; Ta 0.14 -3.01 0.99; Ta -1.59 1.24 2.47; Ta -3.02 1.06 -0.07; Ta 2.78 1.57 0.56; Cu 0.88 3.15 -0.41; Cu -0.86 -0.29 -3.19; Cu 0.79 2.72 2.02; Ta 0.15 -2.82 -2.02"}, "moving_most_across_the_top": "the guest", "at_the_end": {"neighbours": {"Cu": {"count": 3, "shortest_Å": 2.54, "mean_Å": 2.69}, "Ta": {"count": 8, "shortest_Å": 2.54, "mean_Å": 2.81}}, "charge_e": -1.27, "volume_Å³": 20.3, "moment_μB": 0.0}, "jump_Å": 3.17, "neighbours_left_behind": 7, "other_atoms_that_moved_over_1_Å": [], "band": [[0.0, 0.0], [0.2, 0.19], [0.6, 0.65], [1.4, 1.58], [2.2, 1.11], [2.8, 0.57], [3.1, 0.4], [3.2, 0.37]], "moved_with_spin": false, "rise_in_the_cell's_pressure_from_start_to_top_GPa": 0.09, "estimated_change_at_a_relaxed_volume_eV": {"barrier": 0.0}}}], "run_times": ["r²SCAN relaxations and elastic bands in our DFT code, for a hop into a vacancy, 3 runs (99 atoms): 32 to 36 s each on one H200.", "searches for lower electronic states, and single points in r²SCAN, PBEsol and RPBE, in our DFT code, 6 runs (99 to 100 atoms): 49 to 163 s each on one H200.", "a search for paths on the learned potential PET-MAD-S 1.6, 4 runs (99 atoms): 706 to 1,034 s each on 4 vCPUs (AMD EPYC).", "r²SCAN relaxations and elastic bands in our DFT code, for a hop into a vacancy, 5 runs (99 atoms): 27 to 47 s each on one H100.", "searches for lower electronic states, and single points in r²SCAN, PBEsol and RPBE, in our DFT code, 9 runs (99 to 100 atoms): 52 to 182 s each on one H100.", "r²SCAN relaxations in our DFT code, of a guest on the host's site, 4 runs (100 atoms): 208 to 246 s each on 8 vCPUs (AMD EPYC 9755).", "r²SCAN relaxation of an element's crystal in our DFT code, 3 runs (1 to 2 atoms): 9 to 13 s each on 8 vCPUs (AMD EPYC).", "PBEsol relaxation of an element's crystal in our DFT code, 3 runs (1 to 2 atoms): 7 to 9 s each on 8 vCPUs (AMD EPYC).", "RPBE relaxation of an element's crystal in our DFT code, 3 runs (1 to 2 atoms): 8 to 10 s each on 8 vCPUs (AMD EPYC)."]}